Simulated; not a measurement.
{"formula": "C5H6AgClN2O4", "space_group": "P-1", "property": "spin–orbit splittings at the band edges", "method": {"name": "r²SCAN with spin–orbit coupling", "program": "dft", "known_error": "In our tests on 11 semiconductors with no atom heavier than tellurium, r²SCAN's split-off energies were typically 5% under the measured ones (in Carrier and Wei, arXiv:cond-mat/0403409), while its gaps are usually too narrow, and its spin splittings have had only one test against measurement (Sakano et al., arXiv:1205.3005)."}, "notes": ["The bands, and so the gap, were made self-consistent with spin–orbit coupling, with no atom moved.", "The crystal has an inversion, which with time reversal keeps every level twofold, so no band's spins are split.", "Coordinates of k are in the reciprocal axes of the conventional cell.", "The remaining notes are on the crystal's structure and ground state.", "r²SCAN+rVV10 puts Cu's and Ag's filled d levels too high, so such a compound's gap is typically 0.6 to 1.1 eV too narrow, and can close."], "structure": {"cell": {"a": 4.991, "b": 8.864, "c": 9.461, "alpha": 93.17, "beta": 97.54, "gamma": 100.96}, "sites": [["Ag", "1a", 0, 0, 0], ["Ag", "1h", 0.5, 0.5, 0.5], ["C", "2i", 0.0312, 0.1967, 0.3619], ["C", "2i", 0.0272, 0.3895, 0.1942], ["C", "2i", 0.1155, 0.2567, 0.2377], ["C", "2i", 0.1439, 0.5467, 0.7275], ["C", "2i", 0.1398, 0.7321, 0.5659], ["O", "2i", 0.1664, 0.7992, 0.1898], ["O", "2i", 0.3991, 0.056, 0.8424], ["O", "2i", 0.4267, 0.2395, 0.6691], ["O", "2i", 0.4832, 0.6763, 0.084], ["N", "2i", 0.2306, 0.6064, 0.6098], ["N", "2i", 0.274, 0.1843, 0.1565], ["H", "2i", 0.0967, 0.0949, 0.4009], ["H", "2i", 0.0925, 0.4423, 0.1006], ["H", "2i", 0.2147, 0.4438, 0.759], ["H", "2i", 0.2071, 0.7751, 0.4688], ["H", "2i", 0.3776, 0.2522, 0.0896], ["H", "2i", 0.397, 0.1205, 0.2098], ["Cl", "2i", 0.4557, 0.7942, 0.1911]], "relaxed_in": "r²SCAN+rVV10", "starting_structure": "a measured one from the Crystallography Open Database"}, "values": {"r²SCAN_gap_without_the_coupling_eV": 3.05, "r²SCAN_gap_with_the_coupling_eV": 3.03, "valence_top_at": "zone-boundary point k = (0.5, −0.5, 0)", "conduction_bottom_at": "zone-boundary point k = (−0.5, 0.5, 0.5)", "valence_spin_splitting_meV": 0, "valence_spin_splitting_coefficient_α_eV_Å": 0, "conduction_spin_splitting_meV": 0, "conduction_spin_splitting_coefficient_α_eV_Å": 0}, "ground_state": {"method": "r²SCAN+rVV10", "program": "dft", "energy_above_hull_meV_per_atom": 631, "magnetic_order": "none"}, "notes_on_the_results": {"notes": ["Without the coupling, neither edge is a threefold level that lies clear of the other bands, so no split-off energy is given."]}, "run_times": {"this_property": ["r²SCAN single point, 2 runs (38 atoms): 8 s (30 k-points) and 16 s (108 k-points) on 16 vCPUs (AMD EPYC).", "r²SCAN single point with band energies, 3 runs (38 atoms, 30 k-points): from 12 s (bands at 60 k-points) to 26 s (bands at 101 k-points) on 16 vCPUs (AMD EPYC), summing to 52 s.", "r²SCAN+SOC single point with band energies (38 atoms, 30 k-points, with a search for the band edges over many further k-points): 25 s on 16 vCPUs (AMD EPYC).", "Together these used 27 vCPU-minutes."]}}